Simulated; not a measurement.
{"formula": "CdF2·H2O", "space_group": "Cmc2_1", "property": "relaxed structure and formation energy", "method": {"name": "r²SCAN+rVV10", "program": "dft", "known_error": "On layered crystals in our tests, it missed measured formation enthalpies by 0.08 eV per atom and volumes by 1.9% on average; but in 131 F-rich crystals, r²SCAN+rVV10, mostly without a U, made every volume smaller than the measured one, by 6% on average. Its competing phases and elements may have used any of our builds. Put on one zero, their energies agreed within 0.13 meV per atom in nine of ten, but about one magnetic run in fifty ended in another state."}, "notes": ["A learned potential took the relaxation's first steps, and DFT finished it. No distortion of lower symmetry was looked for, except any that an order of spins or orbitals brings, so the crystal may be unstable against one.", "The hull is built from a list of measured and predicted phases of these elements, in the same method. Most of those were relaxed by a learned potential and then loosely by DFT, which in a few left the potential's cell as it was.", "The formation energy leaves out zero-point energy, which matters with so much hydrogen.", "The formation energy is relative to hcp Cd, O₂ molecules, H₂ molecules and F₂ molecules.", "Our list of phases has no other structure of this formula, so none was compared.", "The gap in r²SCAN+rVV10 is typically 20 to 30% too narrow, by our tests."], "structure": {"cell": {"a": 7.418, "b": 5.392, "c": 5.383}, "sites": [["Cd", "4a", 0, 0.2006, 0], ["O", "4a", 0, 0.3906, 0.3893], ["H", "8b", 0.1032, 0.3165, 0.4795], ["F", "8b", 0.1811, 0.1006, 0.668]], "relaxed_in": "r²SCAN+rVV10", "before_relaxation": {"source": "a calculated one from the Alexandria database", "space_group": "Cmc2_1", "cell": {"a": 7.754, "b": 5.486, "c": 5.464}, "sites": [["Cd", "4a", 0, 0.2032, 0], ["O", "4a", 0, 0.3872, 0.3911], ["H", "8b", 0.0996, 0.3081, 0.4813], ["F", "8b", 0.1749, 0.106, 0.6642]]}}, "values": {"formation_energy_eV_per_atom": -1.746, "energy_above_hull_meV_per_atom": 52, "cohesive_energy_eV_per_atom": 3.52, "band_gap_eV": 3.99, "gap_is_direct": false, "least_direct_gap_eV": 4.18, "density_g_per_cm3": 5.2, "volume_Å3_per_atom": 8.97, "magnetic_order": "none", "dimensions_of_bonding": 2, "is_polar": true, "nearest_neighbours_Å": {"O–H": 0.99, "H–F": 1.65, "Cd–O": 2.28}, "neighbours": {"Cd": "2 O at 2.28 and 2.33 Å and 6 F (2 at 2.29, 2 at 2.30 and 2 at 2.75 Å)", "O": "2 H at 0.99 Å (101° apart) and 2 Cd at 2.28 and 2.33 Å (Cd–O–Cd 131°)", "H": "1 O at 0.99 Å, facing 1 F at 1.65 Å (O–H···F 149°)", "F": "1 H at 1.65 Å (bonded to another atom) and 3 Cd (1 at 2.29, 1 at 2.30 and 1 at 2.75 Å, the nearest two 97° apart)"}, "shortest_distances_of_other_pairs_Å": {"Cd–Cd": 3.45}, "lowest_mixture_of_other_formulas": [{"formula": "CdF2", "space_group": "Fm-3m", "share_of_atoms": 0.5, "formation_energy_eV_per_atom": -2.529, "structure_is_from": "the Materials Project"}, {"formula": "H2O", "space_group": "R-3", "share_of_atoms": 0.5, "formation_energy_eV_per_atom": -1.067, "structure_is_from": "the Materials Project"}], "energy_above_that_mixture_meV_per_atom": 52}, "notes_on_the_results": {"notes": ["Through its 2 O and 6 F, Cd shares edges with 2 Cd, and corners with 10 Cd.", "The strongest bonds, judged by their lengths, form layers, and the shortest contact between those is H–F at 2.36 Å. Between atoms other than H it is O–F at 2.65 Å.", "No moments survive from a start with parallel spins.", "The band gap is indirect, from the zone-boundary point k = (1, 0, 0) to Γ. The least direct gap lies at Γ. Here k is in the reciprocal axes of the conventional cell."]}, "run_times": {"relaxation_and_ground_state": ["The learned potential PET-MAD, first guess at the structure, which DFT may not use (12 atoms): 14 s on 4 vCPUs (Intel Xeon).", "r²SCAN+rVV10 single point (12 atoms, 72 k-points, spin-polarised): 9 s on 4 vCPUs (Intel Xeon).", "r²SCAN+rVV10 relaxation (12 atoms, 72 k-points, 10 steps): 16 s on 4 vCPUs (Intel Xeon).", "r²SCAN+rVV10 relaxation (12 atoms, 384 k-points, 2 steps): 16 s on 16 vCPUs (Intel Xeon).", "r²SCAN+rVV10 single point with band energies (12 atoms, 90 k-points, bands at 106 k-points): 13 s on 16 vCPUs (Intel Xeon).", "r²SCAN+rVV10 single point with band energies (12 atoms, 90 k-points, bands at 14 k-points): 7 s on 4 vCPUs (Intel Xeon).", "Together these used 11 vCPU-minutes."]}}